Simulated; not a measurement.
{"formula": "Zr3Pd2Zn9", "space_group": "Immm", "property": "plasma frequency and Fermi velocity", "method": {"name": "r²SCAN", "program": "The DFT code and BoltzTraP2 26.3.1", "known_error": "In our tests on 28 metals, its plasma frequencies missed the measured ones by 13% in the median and were mostly too high, most of all in the magnets Fe and FeSn, at 1.7 and 2.6 times the measured."}, "notes": ["BoltzTraP2 interpolated the bands from 1106 irreducible k-points. The sums over the Fermi surface are at 300 K, without spin–orbit coupling. The plasma frequency is Drude's, unscreened. All electrons are taken to have one mean free path λ, which isn't calculated. Correlations that make electrons heavier are left out."], "values": {"plasma_frequency_eV": 2.97, "rms_fermi_velocity_1e5_m_per_s": 4.02, "resistivity_times_mean_free_path_1e-16_ohm_m2": 24.1, "lowest_plasma_frequency_eV": 2.5, "highest_plasma_frequency_eV": 3.55, "resistivity_times_mean_free_path_along_best_axis_1e-16_ohm_m2": 18.1, "resistivity_times_mean_free_path_along_worst_axis_1e-16_ohm_m2": 30.9}, "structure": {"cell": {"a": 4.193, "b": 8.643, "c": 12.277}, "sites": [["Zr", "2a", 0, 0, 0], ["Zr", "4i", 0, 0, 0.2971], ["Pd", "4h", 0, 0.176, 0.5], ["Zn", "2d", 0.5, 0, 0.5], ["Zn", "8l", 0, 0.2794, 0.1363], ["Zn", "8l", 0, 0.3632, 0.3398]], "relaxed_in": "r²SCAN", "starting_structure": "a calculated one from the Alexandria database"}, "ground_state": {"method": "r²SCAN", "program": "dft", "energy_above_hull_meV_per_atom": 32, "magnetic_order": "none"}, "notes_on_the_results": {"notes": ["The plasma frequency is 3.55 eV along a, 2.75 along b and 2.50 along c, with a root mean square of 2.97. On their own k-mesh, these sums have 0.33 states per eV and atom at the Fermi level.", "The resistivity times λ is 18.1 × 10⁻¹⁶ Ω m² along a, 27.3 along b and 30.9 along c, with a harmonic mean of 24.1."]}, "run_times": {"this_property": ["r²SCAN single point with band energies, 7 runs (14 atoms, 288 k-points): from 14 s (bands at 64 k-points) to 44 s (bands at 1,106 k-points) on 16 vCPUs (AMD EPYC), summing to 3.4 min.", "BoltzTraP2, band interpolation and Boltzmann transport, 4 runs (14 atoms, 8 bands): from 3 s (64 irreducible k-points) to 6 s (1,106 irreducible k-points) on 4 vCPUs (AMD EPYC), summing to 16 s.", "Together these used 55 vCPU-minutes."]}}